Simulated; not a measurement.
{"formula": "La2YS3", "space_group": "P-3m1", "property": "Bader charges", "method": {"name": "r²SCAN, with Bader's analysis of the density", "program": "our DFT code", "known_error": "In our tests on over 100 crystals, our DFT code's and VASP's mean charges of an element differed by 0.01 e in the median, and by about 0.3 e at most, in perchlorates, where our DFT code's match a calculation with all the electrons."}, "notes": ["A Bader charge is not an oxidation state: in a salt it's usually smaller, and in an alloy it also counts how the atoms share the space.", "Our own script averages the atoms' charges, and gives any maximum of the density on a bond between two like atoms of a non-metal or metalloid to those atoms.", "Electrons between the atoms, as in an electride, count as an atom's unless the density has a maximum there."], "values": {"mean_charges_e": {"La": 1.53, "Y": 1.8, "S": -1.62}, "mean_basin_volumes_Å3": {"La": 22.6, "Y": 15.5, "S": 27.7}}, "structure": {"cell": {"a": 4.062, "c": 10.072}, "sites": [["La", "2d", "1/3", "2/3", 0.3288], ["Y", "1a", 0, 0, 0], ["S", "1b", 0, 0, 0.5], ["S", "2d", "1/3", "2/3", 0.8504]], "relaxed_in": "r²SCAN", "starting_structure": "a calculated one from the Open Quantum Materials Database"}, "ground_state": {"method": "r²SCAN", "program": "our DFT code", "energy_above_hull_meV_per_atom": 3, "magnetic_order": "none"}, "run_times": {"this_property": ["Our DFT code, r²SCAN single point with Bader charges (6 atoms, 576 k-points): 11 s on 4 vCPUs (AMD EPYC)."]}}